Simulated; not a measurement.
{"formula": "Ba3P2Se8", "space_group": "P2_1/c", "property": "point defect", "of": {"defect": "interstitial H"}, "method": {"name": "HSE06 supercell at one k-point, with the atoms held where r²SCAN+rVV10 left them after a search in PBEsol, and corrected for its size", "program": "VASP 6.6.1, with our DFT code for the band gap and the permittivities, and pydefect 0.10.1 for the correction"}, "notes": ["Charges from +1 to −1 were calculated, in a supercell of 104 atoms whose images lie 13.8 Å apart. There, at one mean-value k-point, away from Γ, VASP relaxed eleven defect structures with PBEsol, and then, with r²SCAN+rVV10, the best at each charge that the defect held. A relaxation stops, often at its first step in the second functional, once it is predicted to gain under 4 meV more in the first or 8 meV in the second, and that gain is counted. One that runs out of steps may have up to 50 meV left. The size correction (after Kumagai and Oba) uses a static permittivity of 11.2 to 13.6 by axis.", "Only its likeliest places were calculated, so a lower one may have been missed. Only the nearest neighbours are listed, so longer bonds may be left out.", "The remaining notes are on the crystal's structure and ground state.", "The gap in r²SCAN+rVV10 is typically 20 to 30% too narrow, by our tests."], "caution": "Some of these results are doubtful; see the notes after them.", "values": {"host_band_gap_eV": 2.04, "stable_charges": null, "transition_levels": [{"charges": "+1/-1", "above_valence_band_eV": null, "below_conduction_band_eV": null}]}, "structure": {"cell": {"a": 18.019, "b": 6.888, "c": 12.241, "beta": 89.69}, "sites": [["Ba", "4e", 0.0783, 0.0083, 0.1478], ["Ba", "4e", 0.2545, 0.0682, 0.4719], ["Ba", "4e", 0.4231, 0.516, 0.3271], ["P", "4e", 0.1389, 0.5459, 0.3326], ["P", "4e", 0.3619, 0.0206, 0.1673], ["Se", "4e", 0.0695, 0.716, 0.8975], ["Se", "4e", 0.0908, 0.2309, 0.8927], ["Se", "4e", 0.1248, 0.5472, 0.1537], ["Se", "4e", 0.2486, 0.5856, 0.409], ["Se", "4e", 0.2513, 0.1429, 0.2005], ["Se", "4e", 0.3781, 0.7345, 0.0913], ["Se", "4e", 0.4199, 0.0098, 0.326], ["Se", "4e", 0.421, 0.2345, 0.0646]], "relaxed_in": "r²SCAN+rVV10", "starting_structure": "a calculated one from the Materials Project"}, "ground_state": {"method": "r²SCAN+rVV10", "program": "our DFT code", "energy_above_hull_meV_per_atom": 7, "magnetic_order": "none"}, "notes_on_the_results": {"notes": ["VASP then ran HSE06 on four of the defect's structures and on the perfect cell, with the atoms held. Those are the states that were stable in r²SCAN or might become so, and the hybrid hasn't tested any other charge. The valence-band top is the perfect cell's highest level, moved by r²SCAN's step from its k-point to the true top, and the gap of 2.0 eV is HSE06's by our DFT code.", "As the Fermi level rises through the gap, the defect's charge seems to go from +1 to −1. (+1/−1) isn't settled: at a charge of 0, the study in r²SCAN, with self-interaction taken out, traps its electron, and the hybrid binds it less than that study does, and by under 0.6 eV if at all, on a structure from that study. Whatever that state's energy, the charges +1 and −1 cross 1.52 eV above the valence-band top and 0.51 eV below the conduction-band bottom, so the donor level is at least that deep. The charge of −1 may not be stable at all, since the state at a charge of 0 may lie lower.", "Counting from the valence-band top, the study from r²SCAN+rVV10's energies, in the same gap, has (+1/0) at 1.36 eV; (0/−1) at 1.49 eV. That study's energy at a charge of 0 isn't plain r²SCAN's, whose self-interaction tends to spread a carrier. The trapped electron's energy is taken from its orbital, as calculated in the same structure without that carrier. Not all of that study's levels are settled.", "At a charge of +1, it has 1 Se at 1.52 Å. At a charge of −1, it has 1 P at 1.44 Å.", "With self-interaction taken out, the study in r²SCAN traps an electron 0.68 eV from the conduction-band bottom, at a charge of 0. Methods can differ by half an eV or more on such a carrier, even on one structure.", "These further numbers aren't settled. A state at a charge of 0 isn't counted, since a carrier is bound less than in r²SCAN with its self-interaction taken out. If it is counted, then by HSE06's own states, at +1, 0 and −1, the metastable (+1/0) lies 0.38 eV below the conduction-band bottom.", "The remaining notes are on the crystal's structure and ground state.", "Learned potentials relaxed some other structures of this formula and put them higher, and DFT didn't calculate them, so one may still be lower."], "on_the_method": {"known_error": "This sort of defect wasn't checked systematically, but donors' levels deeper than 0.1 eV were 0.3 eV from measured ones on average, and anion vacancies' 0.5 eV."}}, "run_times": {"this_property": ["Our DFT code, r²SCAN single point, 2 runs (52 atoms): 12 s (8 k-points) and 31 s (30 k-points) on 16 vCPUs (AMD EPYC).", "Our DFT code, r²SCAN single point with band energies, 3 runs (52 atoms): from 19 s (8 k-points, bands at 5 k-points) to 51 s (8 k-points, bands at 32 k-points) on 16 vCPUs (AMD EPYC), summing to 1.7 min.", "Our DFT code, HSE06 single point (52 atoms, 4 k-points): 7.3 min on 32 vCPUs (AMD EPYC).", "Our DFT code, r²SCAN DFPT Γ-point phonons, permittivity and Born charges with their ground state (52 atoms, 12 k-points, further k-points of its own for the field's response): 15 min on 16 vCPUs (AMD EPYC).", "pydefect, finite-size charge corrections, 19 runs: 2 to 4 s each on 4 vCPUs, summing to 48 s.", "Its runs, timed or not, include those on the perfect crystal, and the semilocal search for the defect's structures."]}}